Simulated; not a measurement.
{"formula": "YPt6Al", "space_group": "P4/mmm", "property": "orbital make-up of the electronic states", "method": {"name": "r²SCAN, with Löwdin's projections of the states", "program": "our DFT code", "known_error": "In our tests on 61 crystals, our DFT code and VASP agreed within 0.05 eV on a centre and 1 point on a share nine times in ten, but another choice of orbitals often changes a share by 10 to 60% of itself, and typically moves a centre by 0.1 eV, or by 0.3 for an early metal's d and 0.7 for a metal's p."}, "notes": ["Our DFT code projects the states on free atoms' orbitals, made orthogonal by Löwdin's method, and our own script averages over energy, so counts and shares are approximate.", "A shell's centre is the mean energy of the middle 80% of its filled states, over all its element's atoms, and its marks are the means around their 10% and 90% points. Its count includes its share of the bonds, so a formally empty shell has one too.", "Energies are from the Fermi level, and states are counted down to −12 eV, or −17 for Y 4d and Al 3p. A shell may have gaps between its marks, so its centre is a mean and needn't be a level. Weight in a distant band can pull a mark far out, and the centre too.", "Densities of states are of both spins, and are converged to about 5%, except beside narrow peaks and in dips. Those at the Fermi level are averaged over about 0.1 eV, so beside a steep edge they take in its tail.", "The rest of the states lies in shells that aren't named, such as most elements' outer s, or in no orbital, as between the atoms. Most metals' empty p shells aren't projected on, so their neighbours' counts and shares take in part of that weight.", "The d shell of Y is wide enough to take in part of the neighbours' states, so its weight in the filled states and at the Fermi level can be too high.", "These states are calculated without spin–orbit coupling, which would split Pt 5d."], "structure": {"cell": {"a": 4.02, "c": 7.907}, "sites": [["Y", "1a", 0, 0, 0], ["Pt", "1c", 0.5, 0.5, 0], ["Pt", "1d", 0.5, 0.5, 0.5], ["Pt", "4i", 0, 0.5, 0.2676], ["Al", "1b", 0, 0, 0.5]], "relaxed_in": "r²SCAN", "starting_structure": "a calculated one from the Alexandria database"}, "values": {"filled_shells": {"Y 4d": {"electrons_per_atom": 2.2, "centre_eV": -3.36, "lower_mark_eV": -5.9, "upper_mark_eV": -0.8}, "Pt 5d": {"electrons_per_atom": 9.0, "centre_eV": -3.32, "lower_mark_eV": -5.7, "upper_mark_eV": -1.1}, "Al 3p": {"electrons_per_atom": 2.1, "centre_eV": -5.03, "lower_mark_eV": -7.6, "upper_mark_eV": -1.4}}, "states_at_the_fermi_level_per_eV_per_atom": 0.68, "mean_states_per_eV_per_atom_in_ranges_from_the_fermi_level": {"−1.5 to 0 eV": 0.81, "−0.3 to 0 eV": 0.76, "0 to 0.3 eV": 0.49, "0 to 1.5 eV": 0.22}, "shares_at_the_fermi_level_percent": {"Pt 5d": 87, "Y 4d": 3, "Al 3p": 2, "the rest": 8}, "states_at_the_fermi_level_per_eV_per_atom_of_its_element": {"Y 4d": 0.14, "Pt 5d": 0.79, "Al 3p": 0.11}}, "ground_state": {"method": "r²SCAN", "program": "our DFT code", "energy_above_hull_meV_per_atom": 19, "magnetic_order": "none"}, "notes_on_the_results": {"notes": ["Within 1.5 eV of the Fermi level the density of states, per eV and atom and averaged over about 0.1 eV, is highest (1.28) at the lower end of that range. Within 1.5 eV of the Fermi level it is lowest (0.11) at +0.90 eV."]}, "run_times": {"this_property": ["Our DFT code, r²SCAN single point with density of states (8 atoms, 405 k-points, 2,304-point k-mesh for the density of states): 12 s on 16 vCPUs (AMD EPYC)."]}}